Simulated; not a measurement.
{"formula": "Nb6OsPt", "space_group": "Pm-3", "property": "plasma frequency and Fermi velocity", "method": {"name": "r²SCAN", "program": "The DFT code and BoltzTraP2 26.3.1", "known_error": "In our tests on 28 metals, its plasma frequencies missed the measured ones by 13% in the median and were mostly too high, most of all in the magnets Fe and FeSn, at 1.7 and 2.6 times the measured."}, "notes": ["BoltzTraP2 interpolated the bands from 1482 irreducible k-points. The sums over the Fermi surface are at 300 K, without spin–orbit coupling. The plasma frequency is Drude's, unscreened. All electrons are taken to have one mean free path λ, which isn't calculated. Correlations that make electrons heavier are left out."], "structure": {"cell": {"a": 5.16}, "sites": [["Nb", "6f", 0.2473, 0, 0.5], ["Os", "1a", 0, 0, 0], ["Pt", "1b", 0.5, 0.5, 0.5]], "relaxed_in": "r²SCAN", "starting_structure": "a calculated one, made by putting other elements into a structure from the Materials Project or the Crystallography Open Database and relaxing it with the learned potential PET-OMat"}, "values": {"plasma_frequency_eV": 3.82, "rms_fermi_velocity_1e5_m_per_s": 4.14, "resistivity_times_mean_free_path_1e-16_ohm_m2": 15.4}, "ground_state": {"method": "r²SCAN", "program": "dft", "energy_above_hull_meV_per_atom": 0, "magnetic_order": "none"}, "notes_on_the_results": {"notes": ["On their own k-mesh, these sums have 0.56 states per eV and atom at the Fermi level."]}, "run_times": {"this_property": ["r²SCAN single point with band energies, 2 runs (8 atoms, 432 k-points): 14 s (bands at 45 k-points) and 17 s (bands at 90 k-points) on 4 vCPUs (Intel Xeon).", "r²SCAN single point with band energies, 7 runs (8 atoms, 432 k-points): from 6 s to 45 s (both of those: bands at 320 k-points) on 16 vCPUs, summing to 2.3 min.", "BoltzTraP2, band interpolation and Boltzmann transport, 5 runs (8 atoms, 6 bands): from 5 s (238 irreducible k-points) to 19 s (1,482 irreducible k-points) on 4 vCPUs (Intel Xeon), summing to 45 s.", "Together these used 42 vCPU-minutes."]}}